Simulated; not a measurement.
{"formula": "SrCaAu2Al2", "space_group": "P-3m1", "property": "optical response and colour of a metal", "method": {"name": "r²SCAN", "program": "dft", "known_error": "In our tests on 21 metals, its reflectance near 633 nm missed the measured one by 4 percentage points in the median, but by 19 to 28 in copper, TiN and AuAl₂, and in an earlier test by 38 in VN."}, "notes": ["The spectrum is that of independent particles, without local fields or spin–orbit coupling. The free electrons' damping isn't calculated, but taken as 0.1 eV. The transitions between bands are smeared by 0.1 eV, and their lifetimes, which would smooth peaks and dips, are left out.", "A reflectance is a flat surface's at normal incidence, and the colour is that of its mirror reflection in daylight. They and ε are means over polarisations. The film is free-standing and has that mean ε, and the sunlight is AM1.5G. The sphere is far smaller than the wavelength, and a value for a range is a mean over photon energy.", "r²SCAN puts the filled d bands of Au too high, so any transitions from them begin too low, in a true metal by some tenths of an eV.", "The lowest plasmon is taken as the first energy at which ε₁ rises through zero with an ε₂ under 2, or under 5 if that zero is sharp. The strongest peak of energy loss can lie far higher."], "structure": {"cell": {"a": 4.534, "c": 8.017}, "sites": [["Sr", "1a", 0, 0, 0], ["Ca", "1b", 0, 0, 0.5], ["Au", "2d", "1/3", "2/3", 0.283], ["Al", "2d", "1/3", "2/3", 0.7158]], "relaxed_in": "r²SCAN", "starting_structure": "a calculated one from the Alexandria database"}, "values": {"unscreened_plasma_energy_of_free_electrons_eV": 4.98, "least_unscreened_plasma_energy_over_polarisations_eV": 2.99, "polarisation_of_plasmon_and_onset": "across c", "lowest_plasmon_eV": 3.45, "interband_onset_eV": null, "width_of_clear_window_above_plasmon_eV": 0.0, "reflectance_percent": {"450 nm": 60, "550 nm": 66, "633 nm": 71, "650 nm": 71}, "permittivity_at_633_nm": {"ε1": -14, "ε2": 12}, "interband_ε2": {"0.5 eV": 32, "0.75 eV": 21, "1 eV": 33, "1.25 eV": 29, "1.5 eV": 25, "2 eV": 11, "3 eV": 3.9, "5 eV": 5.6}, "plasmonic_quality_−ε1/ε2_at_633_nm": 1.1, "colour_CIELAB": {"L*": 85, "a*": 1, "b*": 5, "C*": 5}, "sunlight_absorbed_by_an_opaque_piece_percent": 33, "daylight_through_a_10_nm_film_percent": 41, "width_of_hyperbolic_range_eV": 0.23, "absorption_of_a_small_sphere_in_water_um2_per_um3": {"400 to 700 nm": 38, "700 to 1350 nm": 4.9}, "mean_interband_ε2_from_800_to_2500_nm": 27}, "ground_state": {"method": "r²SCAN", "program": "dft", "energy_above_hull_meV_per_atom": 62, "magnetic_order": "none"}, "notes_on_the_results": {"notes": ["The free electrons' plasma energy is 4.98 eV (5.7 across c and 3.0 along c). The plasmon is given for light polarised across c, where the crystal conducts best. With the transitions between bands, the lowest plasmon lies at 3.45 eV, where that polarisation's ε₁ rises through zero and ε₂, with the free electrons' part, is 1.2. By axis, the lowest plasmons are: 3.45 eV across c and none under 8 eV (a zero at 0.57 eV is too damped) along c.", "Up to 8 eV, the mean ε₂ of the transitions between bands has local peaks of 35 at 1.1 eV, 5.1 at 3.2 eV and 6.5 at 4.4 eV. For light polarised across c, the ε₂ of the transitions between bands is already over 1 at 0.3 eV, the lowest energy that is looked at, so no onset is given. It is over 1 at the plasmon, so no clear window, in which it would stay under 1, opens there.", "At 633 nm, by axis, ε is −17 + 14i across c and −6.0 + 7.9i along c. Depending on the polarisation, it reflects 76% across c and 59% along c, a contrast of 17 points.", "Between 0.5 and 5 eV, a small sphere of it in water absorbs with its most prominent peak at 3.10 eV, where its cross-section for each volume is 148 μm² per μm³ and ε is −3.3 + 1.5i for the polarisation that absorbs most. The sphere's plasmon needs ε₁ near −3.5 and a small ε₂.", "From 0.70 eV to 0.93 eV the crystal is hyperbolic: ε₁ is negative for one polarisation and positive for another, and in both larger in size than ε₂. The loss matters least at 0.76 eV, where ε is −48 + 31i across c and 23 + 14i along c. Its lower end is set by the positive ε₁, and just beyond it ε is 14 + 14i along c. Its upper end is set by the positive ε₁, and just beyond it ε is 43 + 46i along c."]}, "run_times": {"this_property": ["r²SCAN single point with independent-particle optics (6 atoms, 450 k-points, 85 bands, k·p interpolation between the k-points): 51 s on 4 vCPUs (AMD EPYC)."]}}